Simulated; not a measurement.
{"molecule": "SiMe3(tBu)", "what": "How (tert-butyl)trimethylsilane ionises, takes up an electron and breaks into ions, in the gas", "formula": "C7H18Si", "ligands": {"Me": "methyl", "tBu": "tert-butyl"}, "about": "Each species is calculated as one molecule in vacuum, in its lowest form found. Molecules are chosen to fill series, and some have never been made.", "series": ["The ions of MMe3(tBu), in the gas", "The ions of Si(tBu)X3, in the gas", "The ions of SiMe3X, in the gas", "Ions by the loss of Me from MMe3(tBu), in the gas", "Ions by the loss of X from Si(tBu)X3, in the gas", "Ions by the loss of Me from SiMe3X, in the gas", "Ions by the loss of tBu from MMe3(tBu), in the gas", "Ions by the loss of tBu from Si(tBu)X3, in the gas", "Ions by the loss of X from SiMe3X, in the gas"], "method": {"program": "PySCF 2.15.1, with density fitting. Our own code converges most of its orbitals, by direct minimisation, moves the atoms, and does some of its sums in a faster order.", "structures": "Relaxed in ωB97X-D3(BJ) and def2-TZVP (def2-SVP on C and H past 12 atoms), with core potentials beyond Kr, and with diffuse s and p functions for an anion. Differences of its forces gave the harmonic vibrations. Hirshfeld's charges and spins rest on spherical, spin-restricted Hartree–Fock atoms in their ground configurations, with fractional fillings.", "search": "A neutral's shapes, conformers and spins were searched with the learned potential OrbMol-v2, and then with DFT. Each ion was relaxed in its likely spins, first in def2-SVP, from the neutral's structure, from forms that the potential proposed and, with up to 8 atoms, from stretched and bent ones. It's the lowest form that any start reached, even if its bonds changed. Other isomers weren't searched for, and may lie lower.", "energies": "Differences of single points on those structures, with all electrons and scalar relativity (X2C), in x2c-TZVPPall with diffuse s, p and d functions (on H, x2c-TZVPall with a diffuse s). Each electronic state is the lowest found in ωB97X-D3(BJ), and the other methods start from it. Open shells are unrestricted, and so is a singlet where that was found to lower it. The main method is ωB97M-V, whose VV10 term is added after convergence, and B2GP-PLYP is a double hybrid. Each species has the spin that is lowest in ωB97M-V, unless all three other functionals put another lower. PBE0, and r²SCAN more so, tend to spread a hole or an extra electron too widely, which makes such ions too stable. An anion counts only if it holds its electron, in ωB97M-V and at its own structure, since the energy of one that doesn't depends on the basis.", "CCSD(T)": "On BHandHLYP's determinant of the same state, in x2c-QZVPPall with diffuse s to f functions (on H, x2c-TZVPPall with diffuse s and p). The empty orbitals are cut to the natural ones with fillings over about 10⁻⁴, and MP2 adds the rest. The valence is correlated, with the outer core of groups 1 to 12 and the filled d shell of groups 13 and 14. It isn't extrapolated to a complete basis.", "shared_terms": "Every method's value includes the same spin–orbit shift, from two-component X2C with Boettger's screening, in a split-valence basis, with 30% exact and 70% non-collinear Slater exchange, whose spin part is scaled where a transition metal's spin would otherwise change. In tests that scaling itself lowered a state by up to 0.14 eV (2% of an ionisation energy), and which states had it isn't recorded. The shift can also miss much of a degenerate level's lowering, which matters most in small radicals of heavy metals. Adiabatic values and thresholds are for 0 K, with the same unscaled zero-point energies. Vertical ones have none. An affinity is positive where the anion lies below the neutral.", "neutrals_whose_search_was_refined_in_PBE0-D3(BJ)_in_dft": ["SiMe3(tBu)", "CH3", "SiMe3", "tBu"]}, "checks_against_measurements": ["On 58 measured vertical ionisation energies of main-group molecules (all closed-shell, and mostly halides, hydrides and organics), ωB97M-V is off by a mean of 0.14 eV (1.3%), which passes the limit of 3% that was set beforehand, as do its trends. It had no case like this one, so this counts as unchecked.", "On 34 measured adiabatic ionisation energies of main-group molecules (mostly small hydrides, halides and alkyls, and none of Ga, In, Sn or Zn), ωB97M-V is off by a mean of 0.16 eV (1.6%), which passes the limit of 3% that was set beforehand, as do its trends. It had no case like this one, so this counts as unchecked.", "On 16 measured thresholds of dissociative ionisation (of halomethanes, three hydrides and three carbonyls), ωB97M-V is off by a mean of 0.25 eV (2.1%), which passes the limit of 3% that was set beforehand, as do its trends. It had no case like this one, so this counts as unchecked.", "Vertical affinities and the other thresholds have no check of their own."], "check_of_the_search": "120 of these molecules, of up to 25 atoms, were drawn at random and calculated again from other starts, with twice the search. Of 63 main-group ones, 59 kept their ionisation energies and adiabatic affinity within 0.05 eV (about 0.5% of an ionisation energy), and in 1 a value changed by over 0.2 eV or only one search found the ion. Of 57 with a transition metal, 54 kept their ionisation energies and adiabatic affinity within 0.05 eV (about 0.5% of an ionisation energy), and in none a value changed by over 0.2 eV or only one search found the ion.", "check_in_a_second_code": "Psi4 1.11 repeated ωB97M-V's single points for 56 small molecules drawn at random, from its own first guess and with no search for the electronic state. Of 99 adiabatic ionisation energies and affinities, 88 agree within 0.02 eV (about 0.2% of an ionisation energy, or 1% of an affinity), and 9 differ by over 0.1 eV. In 8 of those Psi4's total energies are the higher, as they would be if it stopped in a higher state. The median difference is 0.3 meV. ", "ionisation": {"vertical_ionisation_energy": {"eV": {"ωB97M-V": 9.27, "PBE0-D3(BJ)": 9.03, "r²SCAN-D4": 8.87, "B2GP-PLYP-D3(BJ)": 9.25, "CCSD(T)": 9.41}, "agreement": "They agree on its sign, and span 0.54 eV (6% of ωB97M-V's).", "of_which_eV": {"spin–orbit": 0.0}}, "adiabatic_ionisation_energy": {"eV": {"ωB97M-V": 8.25, "PBE0-D3(BJ)": 8.06, "r²SCAN-D4": 7.94, "B2GP-PLYP-D3(BJ)": 8.24, "CCSD(T)": 8.41}, "agreement": "They agree on its sign, and span 0.47 eV (6% of ωB97M-V's).", "of_which_eV": {"zero-point": -0.04, "spin–orbit": 0.0}}, "the_ion's_relaxation_from_the_neutral's_structure_in_ωB97M-V_eV": -0.99, "the_orbital_that_is_emptied_in_ωB97M-V": {"percent_on": {"C 2p": 61, "H 1s": 19, "Si 3p": 16}, "rms_radius_Å": 2.0, "without_that_electron_it_is_a": "doublet"}}, "attachment": {"notes": ["At the neutral's structure, SiMe3(tBu)⁻ isn't bound in these calculations, so no vertical affinity is given.", "No form of SiMe3(tBu)⁻ was found that holds its electron and lies less than 1 eV above SiMe3(tBu), in ωB97X-D3(BJ) and without zero-point energy."]}, "breaking": {"a_threshold_is": "The least energy that an electron has to bring, for two parts at rest in their lowest forms. An ion can appear later than that, since no barrier or rate of breaking is calculated, and attachment happens only at the molecule's resonances, which aren't calculated either. A negative threshold means that the step gives out energy. To break a bond into neutrals or an ion pair, an electron usually has to excite the molecule first, which can take several eV more than the energy given. Only the breaks that are listed were calculated, and another, such as one within a ligand or the loss of H2 or HX, may need less.", "breaks": [{"parts": [{"species": "SiMe2(tBu)", "name": "(tert-butyl)dimethylsilicon", "spins": {"SiMe2(tBu)": "doublet", "SiMe2(tBu)⁺": "singlet", "SiMe2(tBu)⁻": "singlet"}, "in_ωB97M-V_eV": {"adiabatic ionisation energy": 5.9, "adiabatic electron affinity": 1.06}}, {"species": "CH3", "name": "methyl radical", "spins": {"CH3": "doublet", "CH3⁺": "singlet", "CH3⁻": "singlet"}, "in_ωB97M-V_eV": {"adiabatic ionisation energy": 9.74, "adiabatic electron affinity": 0.05}}], "thresholds": [{"bond dissociation energy at 0 K": "SiMe3(tBu) → SiMe2(tBu) + CH3", "eV": {"ωB97M-V": 4.03, "PBE0-D3(BJ)": 3.78, "r²SCAN-D4": 3.61, "B2GP-PLYP-D3(BJ)": 3.84, "CCSD(T)": 3.93}, "agreement": "They agree on its sign, and span 0.42 eV (10% of ωB97M-V's).", "of_which_eV": {"zero-point": -0.22, "spin–orbit": 0.0}}, {"dissociative ionisation": "e⁻ + SiMe3(tBu) → SiMe2(tBu)⁺ + CH3 + 2 e⁻", "eV": {"ωB97M-V": 9.93, "PBE0-D3(BJ)": 9.86, "r²SCAN-D4": 9.74, "B2GP-PLYP-D3(BJ)": 9.86, "CCSD(T)": 10.05}, "agreement": "They agree on its sign, and span 0.31 eV (3% of ωB97M-V's).", "of_which_eV": {"zero-point": -0.23, "spin–orbit": 0.0}, "dissociation_energy_of_SiMe3(tBu)⁺_into_these_in_ωB97M-V_eV": 1.69}, {"dissociative ionisation": "e⁻ + SiMe3(tBu) → SiMe2(tBu) + CH3⁺ + 2 e⁻", "eV": {"ωB97M-V": 13.77, "PBE0-D3(BJ)": 13.77, "r²SCAN-D4": 13.76, "B2GP-PLYP-D3(BJ)": 13.62, "CCSD(T)": 13.74}, "agreement": "They agree on its sign, and span 0.15 eV (1% of ωB97M-V's).", "of_which_eV": {"zero-point": -0.17, "spin–orbit": 0.0}, "dissociation_energy_of_SiMe3(tBu)⁺_into_these_in_ωB97M-V_eV": 5.52}, {"dissociative attachment": "e⁻ + SiMe3(tBu) → SiMe2(tBu)⁻ + CH3", "eV": {"ωB97M-V": 2.97, "PBE0-D3(BJ)": 2.94, "r²SCAN-D4": 2.79, "B2GP-PLYP-D3(BJ)": 2.94, "CCSD(T)": 2.88}, "agreement": "They agree on its sign, and span 0.18 eV (6% of ωB97M-V's).", "of_which_eV": {"zero-point": -0.29, "spin–orbit": 0.0}}, {"dissociative attachment": "e⁻ + SiMe3(tBu) → SiMe2(tBu) + CH3⁻", "eV": {"ωB97M-V": 3.98, "PBE0-D3(BJ)": 3.85, "r²SCAN-D4": 3.74, "B2GP-PLYP-D3(BJ)": 3.89, "CCSD(T)": 3.88}, "agreement": "They agree on its sign, and span 0.24 eV (6% of ωB97M-V's).", "of_which_eV": {"zero-point": -0.25, "spin–orbit": 0.0}}, {"ion pair": "e⁻ + SiMe3(tBu) → SiMe2(tBu)⁺ + CH3⁻ + e⁻", "eV": {"ωB97M-V": 9.88, "PBE0-D3(BJ)": 9.93, "r²SCAN-D4": 9.87, "B2GP-PLYP-D3(BJ)": 9.91, "CCSD(T)": 9.99}, "agreement": "They agree on its sign, and span 0.12 eV (1% of ωB97M-V's).", "of_which_eV": {"zero-point": -0.26, "spin–orbit": 0.0}}]}, {"parts": [{"species": "SiMe3", "name": "trimethylsilyl radical", "spins": {"SiMe3": "doublet", "SiMe3⁺": "singlet", "SiMe3⁻": "singlet"}, "in_ωB97M-V_eV": {"adiabatic ionisation energy": 6.05, "adiabatic electron affinity": 0.92}}, {"species": "tBu", "name": "tert-butyl radical", "spins": {"tBu": "doublet", "tBu⁺": "singlet", "tBu⁻": "singlet"}, "in_ωB97M-V_eV": {"adiabatic ionisation energy": 6.61, "adiabatic electron affinity": -0.14}}], "thresholds": [{"bond dissociation energy at 0 K": "SiMe3(tBu) → SiMe3 + tBu", "eV": {"ωB97M-V": 3.6, "PBE0-D3(BJ)": 3.27, "r²SCAN-D4": 3.1, "B2GP-PLYP-D3(BJ)": 3.47, "CCSD(T)": 3.6}, "agreement": "They agree on its sign, and span 0.50 eV (14% of ωB97M-V's).", "of_which_eV": {"zero-point": -0.17, "spin–orbit": 0.0}}, {"dissociative ionisation": "e⁻ + SiMe3(tBu) → SiMe3⁺ + tBu + 2 e⁻", "eV": {"ωB97M-V": 9.65, "PBE0-D3(BJ)": 9.51, "r²SCAN-D4": 9.39, "B2GP-PLYP-D3(BJ)": 9.63, "CCSD(T)": 9.85}, "agreement": "They agree on its sign, and span 0.46 eV (5% of ωB97M-V's).", "of_which_eV": {"zero-point": -0.19, "spin–orbit": 0.0}, "dissociation_energy_of_SiMe3(tBu)⁺_into_these_in_ωB97M-V_eV": 1.4}, {"dissociative ionisation": "e⁻ + SiMe3(tBu) → SiMe3 + tBu⁺ + 2 e⁻", "eV": {"ωB97M-V": 10.22, "PBE0-D3(BJ)": 10.02, "r²SCAN-D4": 9.88, "B2GP-PLYP-D3(BJ)": 10.18, "CCSD(T)": 10.4}, "agreement": "They agree on its sign, and span 0.52 eV (5% of ωB97M-V's).", "of_which_eV": {"zero-point": -0.17, "spin–orbit": 0.0}, "dissociation_energy_of_SiMe3(tBu)⁺_into_these_in_ωB97M-V_eV": 1.97}, {"dissociative attachment": "e⁻ + SiMe3(tBu) → SiMe3⁻ + tBu", "eV": {"ωB97M-V": 2.68, "PBE0-D3(BJ)": 2.56, "r²SCAN-D4": 2.42, "B2GP-PLYP-D3(BJ)": 2.7, "CCSD(T)": 2.68}, "agreement": "They agree on its sign, and span 0.28 eV (10% of ωB97M-V's).", "of_which_eV": {"zero-point": -0.23, "spin–orbit": 0.0}}, {"dissociative attachment": "e⁻ + SiMe3(tBu) → SiMe3 + tBu⁻", "eV": {"ωB97M-V": 3.74, "PBE0-D3(BJ)": 3.52, "r²SCAN-D4": 3.33, "B2GP-PLYP-D3(BJ)": 3.61, "CCSD(T)": 3.61}, "agreement": "They agree on its sign, and span 0.41 eV (11% of ωB97M-V's).", "of_which_eV": {"zero-point": -0.24, "spin–orbit": 0.0}}, {"ion pair": "e⁻ + SiMe3(tBu) → SiMe3⁻ + tBu⁺ + e⁻", "eV": {"ωB97M-V": 9.29, "PBE0-D3(BJ)": 9.3, "r²SCAN-D4": 9.2, "B2GP-PLYP-D3(BJ)": 9.41, "CCSD(T)": 9.49}, "agreement": "They agree on its sign, and span 0.29 eV (3% of ωB97M-V's).", "of_which_eV": {"zero-point": -0.22, "spin–orbit": 0.0}}]}], "notes": ["In ωB97M-V the lowest dissociative ionisation here is e⁻ + SiMe3(tBu) → SiMe3⁺ + tBu + 2 e⁻, at 9.65 eV. It's the lowest in the other methods too.", "In ωB97M-V the lowest dissociative attachment here is e⁻ + SiMe3(tBu) → SiMe3⁻ + tBu, at 2.68 eV. It's the lowest in the other methods too."]}, "structures": [{"species": "SiMe3(tBu)", "spin": "singlet", "in_ωB97X-D3(BJ)": {"parts": [{"part": "Si", "count": 1, "Hirshfeld_charge_e": 0.38}, {"part": "Me", "count": 3, "distances_Å": {"Si–C": 1.877}, "Hirshfeld_charge_e": -0.1}, {"part": "tBu", "count": 1, "distances_Å": {"Si–C": 1.898}, "Hirshfeld_charge_e": -0.08}], "angles_degrees": {"C–Si–C": [109, 110]}, "zero_point_energy_eV": 6.364, "atoms_Å": "Si 0.000 0.000 0.000; C 1.197 -1.385 -0.411; H 2.206 -0.976 -0.581; H 1.271 -2.118 0.409; H 0.900 -1.925 -1.323; C 0.617 0.893 1.531; H 1.623 1.305 1.349; H 0.686 0.218 2.398; H -0.040 1.733 1.806; C -0.031 1.212 -1.432; H -0.367 0.733 -2.365; H -0.696 2.066 -1.230; H 0.980 1.613 -1.610; C -1.697 -1.682 1.487; C -1.737 -0.701 0.304; C -2.707 0.446 0.626; C -2.222 -1.440 -0.953; H -1.366 -1.189 2.415; H -1.017 -2.527 1.294; H -2.701 -2.102 1.676; H -3.724 0.054 0.809; H -2.777 1.168 -0.204; H -2.401 1.000 1.528; H -2.273 -0.771 -1.827; H -3.234 -1.854 -0.795; H -1.560 -2.282 -1.214"}}, {"species": "SiMe3(tBu)⁺", "spin": "doublet", "⟨S²⟩_in_ωB97M-V": 0.75, "starts_relaxed": {"by the learned potential": 24, "by DFT": 2}, "in_ωB97X-D3(BJ)": {"parts": [{"part": "Si", "count": 1, "Hirshfeld_charge_e": 0.49, "Hirshfeld_spin": 0.19}, {"part": "Me", "count": 3, "distances_Å": {"Si–C": 1.844}, "Hirshfeld_charge_e": 0.02, "Hirshfeld_spin": 0.03}, {"part": "tBu", "count": 1, "distances_Å": {"Si–C": 2.26}, "Hirshfeld_charge_e": 0.46, "Hirshfeld_spin": 0.71}], "angles_degrees": {"C–Si–C": [103, 115]}, "zero_point_energy_eV": 6.327, "atoms_Å": "Si 0.000 0.000 0.000; C 0.197 0.321 -1.805; H -0.604 -0.251 -2.307; H 1.154 -0.039 -2.210; H 0.063 1.380 -2.065; C -1.381 0.917 0.807; H -2.305 0.592 0.295; H -1.311 2.007 0.686; H -1.488 0.672 1.873; C 0.156 -1.769 0.498; H 0.966 -2.289 -0.031; H 0.274 -1.908 1.582; H -0.795 -2.253 0.210; C 1.478 0.976 2.357; C 1.843 0.951 0.897; C 1.859 2.280 0.190; C 2.907 -0.033 0.491; H 2.386 1.294 2.906; H 0.685 1.699 2.587; H 1.211 -0.016 2.752; H 2.113 2.196 -0.875; H 2.651 2.887 0.672; H 0.922 2.844 0.310; H 2.940 -0.210 -0.594; H 2.832 -0.989 1.026; H 3.881 0.422 0.760"}}], "run_times": ["ωB97X-D3(BJ) relaxations of a neutral species, with its vibrations, and its single points in four functionals and with spin–orbit coupling, and its ions at that structure, its Hartree–Fock orbitals and its dipole in small fields, in PySCF, 2 runs (22 to 26 atoms): 1,042 to 1,371 s each on 8 vCPUs (AMD EPYC).", "CCSD(T) in a quadruple-zeta basis, in PySCF, 3 runs (26 atoms): 1,116 to 10,463 s each on 32 vCPUs (AMD EPYC, Intel Xeon).", "search over the ions' shapes, conformers and spins, with the learned potential OrbMol-v2, 5 runs (4 to 26 atoms): 24 to 160 s each on 4 vCPUs (AMD EPYC).", "ωB97X-D3(BJ) relaxations of a cation, with its vibrations, and its single points in four functionals and with spin–orbit coupling, in PySCF, 2 runs (22 to 26 atoms): 549 to 1,308 s each on 8 vCPUs (AMD EPYC, Intel Xeon).", "ωB97X-D3(BJ) relaxations of an anion, in PySCF (26 atoms): 204 s on 8 vCPUs (AMD EPYC).", "search over shapes, conformers and spins, with the learned potential OrbMol-v2 (22 atoms): 43 s on 4 vCPUs (AMD EPYC).", "CCSD(T) in a quadruple-zeta basis, in PySCF, 6 runs (22 atoms): 712 to 5,185 s each on 16 vCPUs (AMD EPYC, Intel Xeon).", "ωB97X-D3(BJ) relaxations of an anion, with its vibrations, and its single points in four functionals and with spin–orbit coupling, in PySCF (22 atoms): 583 s on 8 vCPUs (AMD EPYC).", "ωB97X-D3(BJ) relaxations of a neutral species, with its vibrations, and its single points in four functionals and with spin–orbit coupling, and its ions at that structure, its Hartree–Fock orbitals and its dipole in small fields, in PySCF, 3 runs (4 to 13 atoms): 35 to 498 s each on 4 vCPUs (AMD EPYC).", "CCSD(T) in a quadruple-zeta basis, in PySCF, 3 runs (4 atoms): 9 to 14 s each on 4 vCPUs (AMD EPYC).", "ωB97X-D3(BJ) relaxations of a cation, with its vibrations, and its single points in four functionals and with spin–orbit coupling, in PySCF, 3 runs (4 to 13 atoms): 17 to 216 s each on 4 vCPUs (AMD EPYC).", "ωB97X-D3(BJ) relaxations of an anion, with its vibrations, and its single points in four functionals and with spin–orbit coupling, in PySCF, 3 runs (4 to 13 atoms): 29 to 297 s each on 4 vCPUs (AMD EPYC).", "CCSD(T) in a quadruple-zeta basis, in PySCF, 6 runs (13 atoms): 47 to 508 s each on 8 vCPUs (AMD EPYC)."]}